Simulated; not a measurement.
{"film": "amorphous In–Zn oxide (In:Zn = 5:1)", "defect": "one added H", "series": "Added H atoms in amorphous In–Zn oxide (In:Zn = 5:1), from site to site", "method": "Plane-wave PAW DFT in our DFT code, at the one k-point (¼, ¼, ¼) and at the film's own fixed lattice. r²SCAN found the structures, with the middle of a smooth cutoff at 330 eV in the searches and then at 540 eV. HSE06, DD-PBE0 and HISS are single points at those structures, at 510 eV. DD-PBE0 has 1/ε∞ = 0.244 of exact exchange, by the film's calculated ε∞, and HISS is a double range-separated hybrid. An even number of electrons was relaxed without spin, and then tested for a lower magnetic state in r²SCAN, but in the hybrids only at saddles with a narrow gap. \"HSE06, relaxed\" is no single point, but has each structure converged again in HSE06. At each charge DFT relaxed starting structures about the site, and for a full shell that stayed there a learned potential proposed more. The lowest form at the site was taken, which needn't be the lowest in the cell. Where hops were searched, it then settled, step by step, into any lower minimum that it reaches with its electrons kept, either over less than 0.2 eV or, if that minimum is no hop away, by a way no higher than its lowest hop. Values are for the settled form unless they say otherwise. H was searched throughout one sphere, of radius 3.5 Å about an O, so its forms lie at different places. At +1 it's a hydroxyl. At −1 it was searched as H⁻ on metal, and separately as a hydroxyl beside two electrons that metals trap within 4.2 Å of the H, and a level takes the lower of those in each method unless it says otherwise. That second search mostly began by drawing two metals together as the O between them made way. It had no learned potential, hops or settling, so how fast its form arises is unknown, and charge 0 wasn't started from it. A formation energy has the Fermi level at the conduction edge, counts O from ½O₂ and H from ½H₂ at rest, and has Kumagai and Oba's correction for a charge's images. A level (q/q′) is the Fermi level at which those charges tie. Levels are counted from the same method's conduction edge in the perfect cell, with its atoms at rest, so a negative one is in the gap and a positive one in the band. That edge is at Γ, from a 2×2×2 mesh. Electrons that spread over more than a quarter of the atoms are the band's, and give no value. Atoms' shares and charges, lengths and harmonic wavenumbers are r²SCAN's. A free energy adds the ideal gas and three modes for each atom that comes or goes, and no other change in the film's vibrations or edges. To see whether the glass itself had relaxed, each full shell's form was undone, with any missing O put back in the best of up to 25 holes. A form one hop away wasn't, and may include such a gain. It's the end of one of the lowest few hops, and others may end lower. In, Ga and Zn count as bonded to O within 2.65, 2.35 and 2.5 Å, and to H within 2.45, 2.2 and 2.25. A bond to O is broken or made if it passes that by 0.15 Å on both sides. Coordinates are in Å from the O, the vacant site, the H or the middle of two H.", "film's_making": "The film is modelled by 7 cubic, periodic and stoichiometric cells of 174 atoms, with no surface and no hydrogen of their own. A learned potential cooled each from a melt, at 30 K/ps from 1,900 to 700 K, at no pressure. Most compositions were cooled more slowly, but those like this one then tend to crystallise. 1 more of this film's cells was dropped for beginning to crystallise. r²SCAN relaxed the cells to zero pressure, though a cube keeps a shear stress of about 1 GPa, and aged them: it put a vacancy (neutral, and +2) or a proton at each O, or a hydride beside each metal atom, relaxed, undid that and relaxed again, and kept any form that was over 0.04 eV lower with no O–O or metal–metal bond. A wider search can still find lower ones. A sputtered or ALD film isn't made so, and its structure may differ.", "known_errors": "At 34 sites r²SCAN's search was repeated with twice the effort and another seed. Of their 60 forms, 49 kept their energy within 0.05 eV. Seven came out lower, by up to 0.4 eV (about 30% of r²SCAN's gap), and four higher, by up to 0.75. Forms in five compositions were relaxed again in cells eight times as large, in r²SCAN at the lower cutoff and with no new search. Some bare vacancies then gave their electrons to the band, and fell by 0.4 to 1.5 eV (30% of r²SCAN's gap or more), so the small cell can hold forms that a film wouldn't. They were all three neutral ones whose filled level lay within 0.3 eV of the conduction edge, three of 13 from there to 0.7, and seven of nine at +1 within 0.6, but none of 13 deeper forms. With electrons kept at the defect, 39 levels moved by 0.05 eV (root mean square; 4% of that gap), and 81 formation energies by 0.06, but 20 others, in which more than five atoms move over 0.5 Å, by 0.18 (15%). At the same structures, 16 r²SCAN levels differed in VASP by 0.04 eV, and 40 formation energies by 0.07 (root mean squares; 3 and 5% of the gap). From each method's conduction edge, 29 levels lay on average 0.57 eV higher in r²SCAN than in the RPA with G₀W₀'s edge, and 0.40 higher in HSE06 (19 and 14% of G₀W₀'s gap). DD-PBE0's and HISS's differed from the RPA's by 2 and 5% of it (root mean squares), though their gaps are 17% wider. Those tests were made before the hydroxyl was searched at −1. With about twice the starts its energy stayed within 0.05 eV at 17 of 24 sites, fell at six, by up to 0.3 eV (about 25% of r²SCAN's gap), and rose at one, by 0.4. A site then also starts from the whole cell's other minima, which lowered about one in eight, by a median of 0.3 eV and up to 1.2. Others may be missed by as much. In cells eight times as large, 20 forms with two electrons trapped beside one H were relaxed again too. Five of the nine whose filled level lay over r²SCAN's conduction edge or within 0.3 eV of it gave them to the band, but none of 11 deeper ones. With their electrons kept, their levels moved by 0.05 eV (root mean square; 3% of r²SCAN's gap). With the hydroxyl, 13 r²SCAN levels differed in VASP by 0.02 eV (2% of the gap), and 11 lay on average 0.57 eV over the RPA's, HSE06's 0.36 over, DD-PBE0's 0.04 under and HISS's 0.06 over (19, 12, 1 and 2% of G₀W₀'s gap). The correction for images puts its whole charge at the H, which by a model of two point charges lowers its level by about 0.02 eV.", "lab_check": "We found no measured thermodynamic level or formation energy of this defect in an amorphous film, so those and their trends with composition are unchecked. r²SCAN and HSE06 make H a shallow donor in crystalline ZnO, In₂O₃ and β-Ga₂O₃, as H or muonium is observed to be, while DD-PBE0 and HISS put its (+1/−1) level 0.3 eV under β-Ga₂O₃'s conduction edge. In dense amorphous InGaZnO₄ each method makes the lowest H⁺ stabler than the lowest H⁻ up to the conduction edge, in all eight cells, and in HSE06 no neutral atom was stable at any of 58 sites, as measured carriers and muons imply. A hydroxyl beside two trapped electrons, which was searched after that check, is stabler than the cell's lowest H⁺ at the edge in one of them in DD-PBE0 and HISS, and in none in r²SCAN or HSE06. With no bar set, H⁻'s filled level there (at the 50 or so sites where it stood out from the valence band) was on average 27% shallower in HSE06 than a measured state that grows with H but may be OH's, and 3 to 6% deeper in HISS and DD-PBE0. Five of hydrogen's harmonic wavenumbers in crystalline ZnO and In₂O₃ were 5.3% from measured ones in r²SCAN (root mean square, with the stretches' anharmonicity taken out), which just misses our bar of 5%. HSE06's gap of amorphous InGaZnO₄ is 21% under measured ones, and DD-PBE0's and HISS's are 8 to 9% over.", "cell": {"atoms": "In60 Zn12 O102", "side_Å": 13.26, "film's_density_g/cm³": 6.63}, "site": "cell 7, site 167, an O that was chosen at random, apart from its cell's others", "cell's_gap_eV": {"r²SCAN": 0.7, "HSE06": 1.76, "DD-PBE0": 2.39, "HISS": 2.64, "HSE06, relaxed": 1.83}, "calculated_static_permittivity_in_the_correction": 15.4, "charges": [{"charge": "+1", "starting_structures": "57, of which 15 went to another place or bonding", "hydrogen_is": "a hydroxyl", "hydrogen": [{"nearest_O_Å": 0.993, "next_O_Å": 1.79, "between_those_O_Å": 2.75, "nearest_O's_metals": "In at 2.12 Å (5 O), In at 2.21 Å (6 O)", "Bader_charge_e": 0.62}], "from_the_chosen_site_Å": 2.77, "film's_change": {"furthest_move": "O by 0.63 Å", "move_over_0.5_Å": "1 O", "bonds_broken": "1 In–O"}, "atoms_within_3.5_Å_xyz": "H 0.00 0.00 0.00; O -0.32 0.91 -0.24; O 1.00 -1.30 0.73; In -0.93 1.81 1.58; In 1.37 1.94 -1.22; O -1.81 -1.98 -0.08; O -1.20 -0.16 2.51; In 2.24 0.00 1.71; In -0.73 -2.21 1.77; In -3.03 -0.37 -0.33; O 2.94 1.02 -0.07; O 0.93 1.50 2.65; O 0.50 -2.61 -2.07; O -2.66 0.67 -2.04; In 1.80 -2.90 -0.44", "H's_wavenumbers_cm⁻¹": [3190, 1123, 852], "formation_energy_eV": {"r²SCAN": -1.58, "HSE06": -1.47, "DD-PBE0": -1.19, "HISS": -1.14, "HSE06, relaxed": -1.43}, "of_which_the_images'_correction_in_r²SCAN_eV": 0.08, "to_add_for_a_free_energy_eV": {"for its H, against 0.05 bar of H₂": {"100 °C": 0.44, "250 °C": 0.56}}}, {"charge": "0", "searched_without": "any start from the hydroxyl beside trapped electrons, which with one electron may be a form too, and the lowest", "starting_structures": "2, of which 2 gave electrons to the conduction band", "no_form": "r²SCAN found none here, and the hybrids weren't tried."}, {"charge": "−1", "searched_as": "H⁻ on metal", "starting_structures": "45, of which 6 went to another place or bonding and 24 gave electrons to the conduction band", "hydrogen_is": "H on metal", "hydrogen": [{"nearest_O_Å": 2.443, "its_metals": "In at 1.86 Å (5 O), In at 2.03 Å (5 O)", "Bader_charge_e": -0.43}], "from_the_chosen_site_Å": 1.72, "film's_change": {"furthest_move": "O by 0.93 Å", "move_over_0.5_Å": "6 O and 1 Zn", "bonds_broken": "3 In–O and 3 Zn–O", "bonds_made": "2 In–O and 2 Zn–O"}, "atoms_within_3.5_Å_xyz": "H 0.00 0.00 0.00; In -0.12 1.33 1.30; In -0.77 -0.90 -1.64; O 0.71 -2.25 0.65; O -1.73 1.06 -1.50; Zn 2.11 -1.08 1.22; O 0.82 2.56 -0.56; O 1.90 0.84 1.84; O -1.36 -0.15 2.47; O 1.01 -0.13 -2.66; In 2.16 1.12 -1.56; O -2.58 -1.51 -0.65; O 3.16 -0.15 -0.27; O -1.99 2.44 1.04", "H's_wavenumbers_cm⁻¹": [1393, 826, 624], "highest_filled_Kohn–Sham_level_with_over_8%_on_H,_where_near_or_over_the_valence_edge_eV": {"r²SCAN": -0.49, "HSE06": -1.27, "DD-PBE0": -1.9, "HISS": -2.01, "HSE06, relaxed": -1.35}, "formation_energy_eV": {"r²SCAN": 2.12, "HSE06": 2.11, "DD-PBE0": 1.82, "HISS": 1.84, "HSE06, relaxed": 2.05}, "of_which_the_images'_correction_in_r²SCAN_eV": 0.09}, {"charge": "−1", "searched_as": "a hydroxyl beside two trapped electrons", "starting_structures": "92, of which 75 gave electrons to the conduction band, 6 went to another place or bonding and 2 trapped their charge elsewhere in the film", "hydrogen_is": "a hydroxyl", "hydrogen": [{"nearest_O_Å": 1.005, "next_O_Å": 1.56, "between_those_O_Å": 2.56, "nearest_O's_metals": "Zn at 1.91 Å (5 O), In at 2.10 Å (5 O)", "Bader_charge_e": 0.62}], "trapped_electrons": {"of_the_highest_filled_level": "In with 3 O has 28% (and gains 0.84 e), Zn with 3 O has 11% (and gains 0.19 e)", "closest_of_those_metals": "In–Zn at 2.66 Å, against 3.00 in the perfect film"}, "from_the_chosen_site_Å": 3.02, "film's_change": {"furthest_move": "O by 2.76 Å", "move_over_0.5_Å": "10 O, 2 In and 2 Zn", "bonds_broken": "13 In–O and 2 Zn–O", "bonds_made": "11 In–O and 1 Zn–O"}, "atoms_within_3.5_Å_xyz": "H 0.00 0.00 0.00; O -0.05 -0.11 1.00; O -0.03 0.20 -1.55; Zn -1.62 1.21 -1.09; Zn 0.68 -1.68 1.81; In 0.52 -1.79 -1.93; In -1.97 0.03 1.83; O -2.95 0.24 -0.03; O 1.87 2.11 0.93; In 2.99 0.46 0.24; In 0.09 3.08 -0.28; O 2.56 -1.58 1.19; O -1.36 -2.67 -1.33; O 2.86 -0.17 -1.69; O -2.14 -2.31 1.31; O -1.12 1.74 2.78", "H's_wavenumbers_cm⁻¹": [2834, 1209, 924], "trapped_electrons'_Kohn–Sham_level_eV": {"r²SCAN": -0.09, "HSE06": -0.59, "DD-PBE0": -1.19, "HISS": -1.05, "HSE06, relaxed": -0.68}, "formation_energy_eV": {"r²SCAN": 1.69, "HSE06": 1.55, "DD-PBE0": 1.27, "HISS": 1.27, "HSE06, relaxed": 1.47}, "of_which_the_images'_correction_in_r²SCAN_eV": 0.06, "relaxed_at_+1,_in_r²SCAN_at_the_lower_cutoff": {"over_the_form_given_at_+1_eV": 1.79, "film's_furthest_atom_from_its_first_place_Å": 2.5}}], "level_(+1/−1)_from_the_conduction_edge_eV": {"r²SCAN": 1.64, "HSE06": 1.51, "DD-PBE0": 1.23, "HISS": 1.21, "HSE06, relaxed": 1.45}, "that_level_with_each_form_at_−1_eV": {"searched as H⁻ on metal": {"r²SCAN": 1.85, "HSE06": 1.79, "DD-PBE0": 1.51, "HISS": 1.49, "HSE06, relaxed": 1.74}, "searched as a hydroxyl beside two trapped electrons": {"r²SCAN": 1.64, "HSE06": 1.51, "DD-PBE0": 1.23, "HISS": 1.21, "HSE06, relaxed": 1.45}}, "stable_charge_at_the_conduction_edge,_before_any_hop": {"r²SCAN": "+1", "HSE06": "+1", "DD-PBE0": "+1", "HISS": "+1", "HSE06, relaxed": "+1"}, "those_methods_agree_on_it": true, "repeats": [{"method": "Exact exchange with RPA correlation in our DFT code, on r²SCAN's orbitals, with a screening cutoff of 200 eV and at the same k-point and structures. The program warns of so coarse a mesh, but in one InGaZnO₄ cell a 2×2×2 one moved a level and two barriers by under 0.01 eV (about 1% of a barrier). The gap and the edge are G₀W₀'s, on r²SCAN, with a 2×2×2 mesh and a screening cutoff of 100 eV, and the images' correction is r²SCAN's.", "cell's_gap_eV": 2.04, "level_(+1/−1)_with_the_first_form_at_−1,_from_the_conduction_edge_eV": 1.45}], "notes": ["In the first form at −1, the film doesn't go back once the defect is undone, but in r²SCAN stays 0.06 eV over where it began.", "In the second form at −1, in r²SCAN, the highest filled level lies over the conduction edge or within 0.3 eV of it, so in a larger cell the band may take its electrons.", "In the second form at −1, the film doesn't go back once the defect is undone, but in r²SCAN stays 1.24 eV over where it began."], "note_on_the_runs": "A run of rough relaxations has up to four, with the time of all and the steps of the longest.", "run_times": ["rough r²SCAN relaxations of a search, in our DFT code, 31 runs (174 to 175 atoms): 67 to 561 s each on 8 vCPUs (AMD EPYC, Intel Xeon).", "relaxations with a learned potential, and not DFT, 2 runs (175 atoms): 7 s each on one shared H100.", "r²SCAN relaxation and single point, in our DFT code, 5 runs (174 to 175 atoms): 167 to 645 s each on 8 vCPUs (AMD EPYC, Intel Xeon).", "single points in HSE06, DD-PBE0, HISS, with the search for lower states, in our DFT code, 3 runs (174 to 175 atoms): 39 to 43 s each on one H200.", "HSE06 relaxation and single point, in our DFT code, 3 runs (174 to 175 atoms): 21 to 25 s each on one H200.", "r²SCAN force constants by finite differences, in our DFT code, 3 runs (175 atoms): 158 to 1,465 s each on 8 vCPUs (AMD EPYC, Intel Xeon).", "the molecule H₂ in each method, in our DFT code (2 atoms): 63 s on one H200.", "rough r²SCAN relaxations of a search, in our DFT code, 25 runs (174 to 175 atoms): 315 to 2,798 s each on 4 vCPUs (AMD EPYC, Intel Xeon).", "single points in HSE06, DD-PBE0, HISS, with the search for lower states, in our DFT code (175 atoms): 760 s on 16 vCPUs (AMD EPYC).", "HSE06 relaxation and single point, in our DFT code (175 atoms): 841 s on 16 vCPUs (Intel Xeon).", "single point with r²SCAN, then GW, in our DFT code (174 atoms): 41 s on one H200.", "single point with r²SCAN, then the RPA, in our DFT code, 2 runs (175 atoms): 103 s each on one H200.", "rough r²SCAN relaxations of a search, in our DFT code (174 atoms): 8 s on one H200.", "r²SCAN relaxation and single point, in our DFT code (174 atoms): 17 s on one H200.", "single points in r²SCAN, HSE06, DD-PBE0, HISS, with the search for lower states, in our DFT code (174 atoms): 135 s on one H200.", "single points in HSE06, with the search for lower states, in our DFT code (174 atoms): 39 s on one H200."]}